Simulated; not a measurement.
{"formula": "SrMnO(BO3)", "space_group": "Pnma", "property": "a calculation that gave no result", "of": {"calculation": "magnetocrystalline anisotropy", "settings": {"functional": "r2SCAN", "self-consistent": false}}, "method": {"name": "magnetocrystalline anisotropy, for the crystal as relaxed in r²SCAN+U (U = 1.7 eV on Mn)", "program": "dft"}, "notes": ["The remaining notes are on the crystal's structure and ground state.", "In our tests on oxides, the gap in r²SCAN with a U missed measured ones by 0.5 eV on average, and was about as often too wide as too narrow.", "r²SCAN+U can choose the wrong magnetic order, or give one to a crystal that really has none."], "caution": "The crystal's structure or ground state is in some doubt; see the notes after the results.", "structure": {"cell": {"a": 6.152, "b": 5.986, "c": 8.987}, "sites": [["Sr", "4c", 0.0143, 0.25, 0.3521], ["Mn", "4a", 0, 0, 0], ["B", "4c", 0.1936, 0.25, 0.7427], ["O", "4c", 0.1259, 0.25, 0.0889], ["O", "4c", 0.2323, 0.25, 0.5915], ["O", "8d", 0.1725, 0.0478, 0.8168]], "relaxed_in": "r²SCAN+U (U = 1.7 eV on Mn)", "starting_structure": "a calculated one from the Open Quantum Materials Database"}, "ground_state": {"method": "r²SCAN+U", "program": "dft", "energy_above_hull_meV_per_atom": 0, "magnetic_order": "ferromagnetic", "kind_of_order_is_decided_in_this_method": false}, "notes_on_the_results": {"notes": ["The anisotropy is not settled, since the spins' response to spin–orbit coupling comes out unstable. An unstable response may be the method's fault, or the calculated collinear order may be no minimum.", "The remaining notes are on the crystal's structure and ground state.", "The magnetic order is undecided, since the lowest states are too close to rank with confidence.", "The gap depends on the order: in r²SCAN+U and on the same k-points, another state, with opposed spins and no net moment, has a gap that is 0.18 eV wider."]}, "run_times": {"this_calculation": ["r²SCAN single point with force-theorem magnetic anisotropy, stopped by an error, 3 runs (28 atoms, 36 k-points, spin-polarised): 53 to 66 s each on 16 vCPUs (AMD EPYC), summing to 3.0 min."]}}